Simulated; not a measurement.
{"formula": "La2MgIr3Si4", "space_group": "P-4m2", "property": "electric field gradients and quadrupole couplings", "method": {"name": "r²SCAN", "program": "dft", "known_error": "These runs use's own PAW data, which differ from the ground state's."}, "notes": ["The gradients are for atoms at rest. Vzz is the tensor's principal value of largest size. A coupling is the size of eQVzz/h, for the isotope's tabulated quadrupole moment Q (Stone, IAEA, INDC(NDS)-0833, 2021). A site's number counts its element's sites in the structure's order.", "Spin–orbit coupling is left out, which can move the gradients at and beside Ir. In our tests it moved some heavy elements' by next to nothing, and Bi's in Bi₂Se₃ by over half."], "caution": "Some of these results are doubtful; see the notes after them.", "values": {"sites": {"La": {"Vzz_1e21_V_per_m2": 6.5, "asymmetry": 0.79, "isotope": "139La", "quadrupole_coupling_size_MHz": 32.4, "highest_NQR_line_MHz": 6.48}, "Mg": {"Vzz_1e21_V_per_m2": 0.49, "asymmetry": 0.0, "isotope": "25Mg", "quadrupole_coupling_size_MHz": 2.34, "highest_NQR_line_MHz": 0.703}, "Ir1": {"Vzz_1e21_V_per_m2": -9.34, "asymmetry": 0.0, "Vzz_axis": "along c", "isotope": "191Ir", "quadrupole_coupling_size_MHz": 184, "highest_NQR_line_MHz": 92.1}, "Ir2": {"Vzz_1e21_V_per_m2": 2.0, "asymmetry": 0.68, "Vzz_axis": "along c (towards a neighbouring Si)", "isotope": "191Ir", "quadrupole_coupling_size_MHz": 39.5, "highest_NQR_line_MHz": 21.2}, "Si1": {"Vzz_1e21_V_per_m2": -1.89, "asymmetry": 0.0}, "Si2": {"Vzz_1e21_V_per_m2": -2.02, "asymmetry": 0.0}, "Si3": {"Vzz_1e21_V_per_m2": 0.28, "asymmetry": 0.37}}}, "structure": {"cell": {"a": 4.248, "c": 10.194}, "sites": [["La", "2g", 0, 0.5, 0.2606], ["Mg", "1a", 0, 0, 0], ["Ir", "1b", 0.5, 0.5, 0], ["Ir", "2g", 0, 0.5, 0.6184], ["Si", "1c", 0.5, 0.5, 0.5], ["Si", "1d", 0, 0, 0.5], ["Si", "2g", 0, 0.5, 0.8557]], "relaxed_in": "r²SCAN", "starting_structure": "a calculated one from the Alexandria database"}, "ground_state": {"method": "r²SCAN", "program": "dft", "energy_above_hull_meV_per_atom": 73, "magnetic_order": "none"}, "notes_on_the_results": {"notes": ["At Ir2, a coarser mesh of k-points changes the gradient by 7%.", "By Löwdin's projections in the DFT code, Ir1's d orbitals hold 8.17 electrons, and dxy + dx²−y² − (dxz + dyz)/2 − dz² is −0.01, with z along the axis of Vzz; Ir2's d orbitals hold 8.11 electrons, and dxy + dx²−y² − (dxz + dyz)/2 − dz² is −0.03, with z along the axis of Vzz. These counts move charge from anions to cations, so they compare only between sites with like neighbours, and to about 0.03 electron. A positive imbalance makes Vzz more positive, but uneven p orbitals, which aren't counted, often outweigh it.", "The gradient at Ir1 and Ir2 is less sure than the known error says.", "At La, Mg, Si1, Si2 and Si3, a coarser mesh of k-points may change the gradient by up to a quarter, or by 0.04 × 10²¹ V/m² where it is small."]}, "run_times": {"this_property": ["r²SCAN single point with electric field gradients (10 atoms, 2,250 k-points): 91 s on 4 vCPUs (Intel Xeon).", "r²SCAN single point with electric field gradients on a coarser k-mesh as a check (10 atoms, 968 k-points): 38 s on 4 vCPUs (Intel Xeon).", "r²SCAN single point (10 atoms, 486 k-points): 29 s on 4 vCPUs (AMD EPYC).", "Together these used 11 vCPU-minutes."]}}